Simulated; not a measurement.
{"formula": "Sc4NiAg3", "space_group": "P4/mmm", "property": "electric field gradients and quadrupole couplings", "method": {"name": "r²SCAN", "program": "our DFT code", "known_error": "In our tests on 74 crystals, 83 quadrupole couplings of various elements lay typically 10% from the measured ones, and within 25% four times in five, though small ones can be far off."}, "notes": ["The gradients are for atoms at rest. Vzz is the tensor's principal value of largest size. A coupling is the size of eQVzz/h, for the isotope's tabulated quadrupole moment Q (Stone, IAEA, INDC(NDS)-0833, 2021). A site's number counts its element's sites in the structure's order.", "The gradient at Ni is less sure than the known error says. In our repeats of gradients over 0.3 × 10²¹ V/m² that passed our other checks, our DFT code's and VASP's sizes differed by over a quarter at 17 of 48 sites of Ni and 12 of 44 of Ir, against 4% of all others."], "caution": "Some of these results are doubtful; see the notes after them.", "structure": {"cell": {"a": 3.294, "c": 13.851}, "sites": [["Sc", "2g", 0, 0, 0.1085], ["Sc", "2g", 0, 0, 0.3699], ["Ni", "1c", 0.5, 0.5, 0], ["Ag", "1d", 0.5, 0.5, 0.5], ["Ag", "2h", 0.5, 0.5, 0.2404]], "relaxed_in": "r²SCAN", "starting_structure": "a calculated one from the Alexandria database"}, "values": {"sites": {"Sc1": {"Vzz_1e21_V_per_m2": 0.46, "asymmetry": 0.0, "Vzz_axis": "along c (towards a neighbouring Sc)", "isotope": "45Sc", "quadrupole_coupling_size_MHz": 2.47, "highest_NQR_line_MHz": 0.528}, "Sc2": {"Vzz_1e21_V_per_m2": -0.36, "asymmetry": 0.0, "Vzz_axis": "along c", "isotope": "45Sc", "quadrupole_coupling_size_MHz": 1.89, "highest_NQR_line_MHz": 0.406}, "Ni": {"Vzz_1e21_V_per_m2": 0.53, "asymmetry": 0.0, "isotope": "61Ni", "quadrupole_coupling_size_MHz": 2.08, "highest_NQR_line_MHz": 1.04}, "Ag1": {"Vzz_1e21_V_per_m2": -0.64, "asymmetry": 0.0}, "Ag2": {"Vzz_1e21_V_per_m2": -1.16, "asymmetry": 0.0}}}, "ground_state": {"method": "r²SCAN", "program": "our DFT code", "energy_above_hull_meV_per_atom": 11, "magnetic_order": "none"}, "notes_on_the_results": {"notes": ["At Ni, Ag1 and Ag2, a coarser mesh of k-points may change the gradient by up to a quarter, or by 0.04 × 10²¹ V/m² where it is small."]}, "run_times": {"this_property": ["Our DFT code, r²SCAN single point with electric field gradients (8 atoms, 2,592 k-points): 21 s on 16 vCPUs (AMD EPYC).", "Our DFT code, r²SCAN single point with electric field gradients (8 atoms, 1,176 k-points): 30 s on 4 vCPUs (AMD EPYC).", "Together these used 7.6 vCPU-minutes."]}}